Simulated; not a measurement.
{"formula": "Sr3Ti2O7", "space_group": "I4/mmm", "property": "an insulator's quasiparticle gap, as photoemission measures it", "method": {"name": "G₀W₀, starting from the crystal as relaxed in r²SCAN", "program": "dft", "settings": {"start": "HSE06"}, "as_run": ["G₀W₀ from HSE06, by the DFT code, on the structure that r²SCAN relaxed in the DFT code, with the screening's full dependence on frequency and without spin–orbit coupling or phonons."], "by_quantity": ["band gap, least direct gap: G₀W₀ from HSE06"], "in_general": "One step of many-body perturbation theory corrects a starting functional's band edges for screened exchange and correlation. Excitons, phonons and spin–orbit coupling, which usually lower absorption edges, are left out. Started from r²SCAN it averaged 0.1 eV above 24 simple solids' measured gaps, and started from HSE06 0.3, scattering by 0.2. Those tests extrapolated the basis, where this calculation takes the DFT code's correction for it, and their errors needn't hold where compact d or f levels form a band edge. The DFT code calculates the quasiparticle levels. Our own scripts extrapolate them in k-points, apply the DFT code's correction for the incomplete basis, interpolate the corrections onto the crystal's denser bands, and for heavy atoms may estimate spin–orbit coupling from its effect in r²SCAN."}, "notes": ["G₀W₀ from HSE06, by the DFT code, on the structure that r²SCAN relaxed in the DFT code, with the screening's full dependence on frequency and without spin–orbit coupling or phonons."], "caution": "Some of these results are doubtful; see the notes after them.", "structure": {"cell": {"a": 3.902, "c": 20.343}, "sites": [["Sr", "2a", 0, 0, 0], ["Sr", "4e", 0, 0, 0.1843], ["Ti", "4e", 0, 0, 0.4024], ["O", "2b", 0, 0, 0.5], ["O", "4e", 0, 0, 0.3064], ["O", "8g", 0, 0.5, 0.0961]], "relaxed_in": "r²SCAN", "starting_structure": "a measured one from the Crystallography Open Database"}, "values": {"band_gap_by_G₀W₀_from_HSE06_in_eV": 4.01, "least_direct_gap_by_G₀W₀_from_HSE06_in_eV": 4.36, "excess_of_the_least_direct_gap_over_the_band_gap_by_G₀W₀_from_HSE06_in_eV": 0.35}, "notes_on_the_results": {"notes": ["Band gap by G₀W₀: 4.01 eV, indirect, from the zone-boundary point k = (0.5, 0.5, 0) to Γ. The least direct gap is 4.36 eV, at Γ. Here k is in the reciprocal axes of the conventional cell.", "In HSE06, G₀W₀'s two edge states lie 3.44 eV apart. With bare exact exchange in place of HSE06's exchange and correlation they would lie 14.1 eV apart, so screening takes back 10.1 eV. The quasiparticles' weights Z are 0.77 at the top and 0.79 at the bottom.", "Convergence: 72 k-points, with the screening and the empty bands cut off at 100 eV, give an unconverged 4.00 eV between the final edge states. Extrapolating the mesh, from 36 and 72 points, changes that by −0.01 eV. The DFT code's own correction for the incomplete basis, taken from two further runs on that finer mesh, one without it and one with it and with the program's own choice of bands and screening cutoff, changes those states' separation by +0.02 eV. The numerical error is about ±0.25 eV, mostly from the basis. That error's share from the basis isn't measured for this crystal, but is taken as 40% of the correction, and at least 0.25 eV.", "The compact d levels of Ti converge very slowly with the basis in GW, so where they form a band edge, the gap rests on the DFT code's correction for that basis, and may be off by a few tenths of an eV. But its accuracy isn't established for Ti, where the error may be larger. Spin–orbit coupling changes r²SCAN's gap by under 0.02 eV."], "on_the_method": {"caveats": ["The compact d levels of Ti converge very slowly with the basis in GW, so where they form a band edge, the gap rests on the DFT code's correction for that basis, and may be off by a few tenths of an eV. But its accuracy isn't established for Ti, where the error may be larger.", "The numerical error is about ±0.25 eV, mostly from the basis. That error's share from the basis isn't measured for this crystal, but is taken as 40% of the correction, and at least 0.25 eV."], "uncertainty_of_the_calculation": {"band gap": "0.25 eV"}}}, "run_times": {"this_calculation": ["G₀W₀@HSE06 quasiparticle energies with their ground state (12 atoms, 36 k-points, 400 bands, 100 eV screening cutoff): 61 s on 4 vCPUs (AMD EPYC).", "G₀W₀@HSE06 quasiparticle energies with their ground state (12 atoms, 72 k-points, 400 bands, 100 eV screening cutoff): 58 s on 16 vCPUs (Intel Xeon).", "G₀W₀@HSE06 quasiparticle energies without the basis correction, with their ground state (12 atoms, 72 k-points, 400 bands, 100 eV screening cutoff): 3.7 min on 16 vCPUs (Intel Xeon).", "G₀W₀@HSE06 quasiparticle energies with the basis correction, with their ground state (12 atoms, 72 k-points, 279 bands, 100 eV screening cutoff): 2.8 min on 16 vCPUs (Intel Xeon).", "r²SCAN single point with band energies, 2 runs (12 atoms, 64 k-points): 5 s (bands at 1 k-point) and 6 s (bands at 12 k-points) on 4 vCPUs.", "r²SCAN+SOC single point with band energies (12 atoms, 64 k-points, with a search for the band edges over many further k-points): 18 s on 16 vCPUs (Intel Xeon).", "Together these used 2.2 vCPU-hours."]}}